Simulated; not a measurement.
{"formula": "CsTcO4", "space_group": "Pnma", "property": "effective masses", "method": {"name": "r²SCAN without spin–orbit coupling or phonons, as the bare bands' conductivity masses, averaged over each edge's carriers at 300 K", "program": "The DFT code and BoltzTraP2 26.3.1"}, "notes": ["A carrier's mass is the harmonic mean over directions.", "The distance to the next band is the least at one k-point, among the states within 0.1 eV of the edge.", "A density-of-states mass gives the effective density of states at 300 K, and can lie under the conductivity mass where a band isn't parabolic.", "Coordinates of k are in the reciprocal axes of the conventional cell.", "The remaining notes are on the crystal's structure and ground state.", "The gap in r²SCAN is typically 20 to 30% too narrow, by our tests."], "caution": "Some of these results are doubtful; see the notes after them.", "values": {"electron_mass_mₑ": 6.0, "electron_masses_by_direction_mₑ": {"along b": 3.6, "along c": 8.1, "along a": 10}, "electron_density_of_states_mass_mₑ": 5.0, "effective_density_of_conduction_states_at_300_K_per_cm3": 2.8e+20, "conduction_bottom_at": "Γ", "distance_to_the_next_conduction_band_eV": 0.0, "hole_mass_mₑ": 14, "hole_masses_by_direction_mₑ": {"along b": 6.9, "along a": 31, "along c": 32}, "hole_density_of_states_mass_mₑ": 16, "effective_density_of_valence_states_at_300_K_per_cm3": 1.7e+21, "valence_top_at": "near k = (0.33, 0, 0)", "distance_to_the_next_valence_band_eV": 0.0}, "structure": {"cell": {"a": 5.681, "b": 5.984, "c": 14.335}, "sites": [["Cs", "4c", 0.0286, 0.25, 0.1276], ["Tc", "4c", 0.4523, 0.25, 0.8812], ["O", "4c", 0.1289, 0.25, 0.522], ["O", "4c", 0.1616, 0.25, 0.9145], ["O", "8d", 0.0079, 0.0159, 0.684]], "relaxed_in": "r²SCAN", "starting_structure": "a calculated one from the Materials Project"}, "ground_state": {"method": "r²SCAN", "program": "dft", "energy_above_hull_meV_per_atom": 0, "magnetic_order": "none"}, "notes_on_the_results": {"on_the_method": {"known_error": "We have no test on bands as narrow as its electrons' and holes', whose masses depend strongly on the functional, and whose real carriers often hop as small polarons."}}, "run_times": {"this_property": ["r²SCAN single point with band energies, 5 runs (24 atoms, 18 k-points): from 11 s (bands at 27 k-points) to 51 s (bands at 320 k-points) on 16 vCPUs (AMD EPYC), summing to 2.4 min.", "r²SCAN single point with band energies (24 atoms, 18 k-points, bands at 1 k-point): 12 s on 4 vCPUs (AMD EPYC).", "BoltzTraP2, band interpolation and Boltzmann transport (24 atoms, 24 bands, 188 irreducible k-points): 6 s on 4 vCPUs (Intel Xeon).", "Together these used 39 vCPU-minutes."]}}